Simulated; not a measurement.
{"formula": "CaAu2Zn4", "space_group": "P4_2/mnm", "property": "plasma frequency and Fermi velocity", "method": {"name": "r²SCAN", "program": "The DFT code and BoltzTraP2 26.3.1", "known_error": "In our tests on 28 metals, its plasma frequencies missed the measured ones by 13% in the median and were mostly too high, most of all in the magnets Fe and FeSn, at 1.7 and 2.6 times the measured."}, "notes": ["BoltzTraP2 interpolated the bands from 1395 irreducible k-points. The sums over the Fermi surface are at 300 K, without spin–orbit coupling. The plasma frequency is Drude's, unscreened. All electrons are taken to have one mean free path λ, which isn't calculated. Correlations that make electrons heavier are left out."], "structure": {"cell": {"a": 7.61, "c": 4.304}, "sites": [["Ca", "2a", 0, 0, 0], ["Au", "4f", 0.2868, 0.2868, 0], ["Zn", "8i", 0.1445, 0.5979, 0]], "relaxed_in": "r²SCAN", "starting_structure": "a calculated one from the Alexandria database"}, "values": {"plasma_frequency_eV": 5.89, "rms_fermi_velocity_1e5_m_per_s": 9.23, "resistivity_times_mean_free_path_1e-16_ohm_m2": 13.8, "lowest_plasma_frequency_eV": 5.73, "highest_plasma_frequency_eV": 6.18, "resistivity_times_mean_free_path_along_best_axis_1e-16_ohm_m2": 13.3, "resistivity_times_mean_free_path_along_worst_axis_1e-16_ohm_m2": 14.0}, "ground_state": {"method": "r²SCAN", "program": "dft", "energy_above_hull_meV_per_atom": 0, "magnetic_order": "none"}, "notes_on_the_results": {"notes": ["The plasma frequency is 5.73 eV in the ab plane and 6.18 along c, with a root mean square of 5.89. On their own k-mesh, these sums have 0.28 states per eV and atom at the Fermi level.", "The resistivity times λ is 14.0 × 10⁻¹⁶ Ω m² in the ab plane and 13.3 along c, with a harmonic mean of 13.8."]}, "run_times": {"this_property": ["r²SCAN single point with band energies, 10 runs (14 atoms, 225 k-points): from 11 s (bands at 42 k-points) to 33 s (bands at 698 k-points) on 16 vCPUs (AMD EPYC), summing to 3.7 min.", "BoltzTraP2, band interpolation and Boltzmann transport, 5 runs (14 atoms, 8 bands): from 8 s (42 irreducible k-points) to 21 s (1,395 irreducible k-points) on 4 vCPUs (Intel Xeon), summing to 63 s.", "Together these used 63 vCPU-minutes."]}}